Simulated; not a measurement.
{"formula": "Mn2PdPt9", "space_group": "P4/mmm", "property": "magnetocrystalline anisotropy and orbital moments", "method": {"name": "r²SCAN with spin–orbit coupling, in the projected form, by second variation, summed by tetrahedra", "program": "dft", "known_error": "On 20 ferromagnetic metals in our tests, given their measured structures and orders, it had the measured easy direction for 16 and the anisotropy constant within a factor of two for 10, but another order can reverse its sign. r²SCAN has no unique form for spins that can tilt. On 60 random magnets with small cells, in the DFT code but with smearing, older PAW data and coarser k-meshes, the spin–orbit part in its multicollinear form, which we trust less, differed from the projected form's by a median of 21%, and had the other sign for 6. In the projected form, second variation came within 10% of self-consistent runs for 56 of the 58 of those that had both."}, "notes": ["With so heavy an element, second variation can be a third off a self-consistent result.", "The anisotropy is for 0 K, and includes the dipolar energy. We haven't tested the orbital moments against measurements.", "An element's sites are numbered as they come in the structure.", "The remaining notes are on the crystal's structure and ground state.", "r²SCAN can give a metal moments that are too large, or that the real one lacks, and can choose the wrong order."], "values": {"anisotropy_constant_MJ_per_m3": -2.34, "anisotropy_energy_meV_per_magnetic_atom": -1.3, "easy_plane_at_right_angles_to": "c", "direction_is_clear_of_the_k_point_error": true, "orbital_moments_μB": {"spins along c": {"Mn": 0.031, "Pt3": 0.023, "Pt4": 0.015}, "spins along a": {"Mn": 0.034, "Pt3": 0.021, "Pt4": 0.026}}}, "structure": {"cell": {"a": 3.918, "c": 11.751}, "sites": [["Mn", "2g", 0, 0, 0.3328], ["Pd", "1a", 0, 0, 0], ["Pt", "1c", 0.5, 0.5, 0], ["Pt", "2e", 0, 0.5, 0.5], ["Pt", "2h", 0.5, 0.5, 0.3352], ["Pt", "4i", 0, 0.5, 0.1698]], "relaxed_in": "r²SCAN", "starting_structure": "a calculated one from the Alexandria database"}, "ground_state": {"method": "r²SCAN", "program": "dft", "energy_above_hull_meV_per_atom": 0, "magnetic_order": "antiferromagnetic"}, "notes_on_the_results": {"notes": ["In the calculated order, spins are opposed in 1/5 of the Mn–Mn pairs at 3.92 Å and in half at 5.55 Å. The real crystal's pattern can be another.", "Spin–orbit coupling is added to the collinear state by second variation. In r²SCAN the spin moments within atomic spheres are Mn ±4.09, Pt3 ±0.20, Pt4 ±0.18 μB.", "The spins lie in the plane at right angles to c. Along c they cost 1.32 meV per magnetic atom more, so K = −2.34 MJ/m³, to within about 0.20 from the k-points and how they are summed.", "In meV per magnetic atom, the energy along a less that along c is made of −0.96 from spin–orbit coupling in second variation with smearing, −0.23 from removing the smearing and −0.13 from the dipolar fields between the atoms (without a sample's shape). Half the change in each element's spin–orbit energy is Mn −0.03, Pd +0.01, Pt −1.00. That splits what two elements cause together equally between them, and would add up to the first part if second order were exact.", "Orbital moments are means over a site's atoms, projected on orthogonalised (Löwdin) atomic orbitals, in second variation, and positive where parallel to the atom's spin.", "The dipolar part is summed over the spin density of the run without spin–orbit coupling. It leaves out each atom's field on itself, taking an atom to be all the points that lie nearest to it.", "In its projected form, r²SCAN sees the spin density only along the direction that is being tested, so a tilt of the spins away from that direction has no exchange field.", "The finest k-mesh has 5,400 points. The directions' energies are summed on it by tetrahedra, which have no smearing but converge more slowly with the k-mesh. The density, the spin and orbital moments and the elements' shares have a Gaussian smearing of 0.1 eV. The PAW data and the cutoff, of 627 eV, are the defaults of the DFT code."]}, "run_times": {"this_property": ["r²SCAN single point (12 atoms, 200 k-points, spin-polarised): 42 s on 8 vCPUs (Intel Xeon).", "NumPy and SciPy, dipolar sum over the spin density: 8 s on 8 vCPUs (Intel Xeon).", "r²SCAN single point with force-theorem magnetic anisotropy, continued from the converged state, 2 runs (12 atoms, 200 k-points, spin-polarised): 6.0 min (1,600-point k-mesh for the non-self-consistent bands) and 13 min (5,400-point k-mesh for the non-self-consistent bands) on 8 vCPUs (Intel Xeon).", "Together these used 2.6 vCPU-hours."]}}